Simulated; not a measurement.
{"formula": "C6HCl6N", "space_group": "Pbcm", "property": "spin–orbit splittings at the band edges", "method": {"name": "r²SCAN with spin–orbit coupling", "program": "dft", "known_error": "In our tests on 11 semiconductors with no atom heavier than tellurium, r²SCAN's split-off energies were typically 5% under the measured ones (in Carrier and Wei, arXiv:cond-mat/0403409), while its gaps are usually too narrow, and its spin splittings have had only one test against measurement (Sakano et al., arXiv:1205.3005)."}, "notes": ["The bands, and so the gap, were made self-consistent with spin–orbit coupling, with no atom moved.", "The crystal has an inversion, which with time reversal keeps every level twofold, so no band's spins are split.", "Coordinates of k are in the reciprocal axes of the conventional cell.", "The remaining notes are on the crystal's structure and ground state.", "In a crystal of molecules, the gap in r²SCAN+rVV10 was typically 35 to 45% narrower than by G₀W₀ in our tests."], "values": {"r²SCAN_gap_without_the_coupling_eV": 3.5, "r²SCAN_gap_with_the_coupling_eV": 3.5, "valence_top_at": "zone-boundary point k = (0.5, 0, 0)", "conduction_bottom_at": "zone-boundary point k = (0.5, 0, 0)", "valence_spin_splitting_meV": 0, "valence_spin_splitting_coefficient_α_eV_Å": 0, "conduction_spin_splitting_meV": 0, "conduction_spin_splitting_coefficient_α_eV_Å": 0}, "structure": {"cell": {"a": 8.214, "b": 16.797, "c": 7.023}, "sites": [["C", "4d", 0.0735, 0.1381, 0.25], ["C", "4d", 0.0865, 0.0026, 0.25], ["C", "4d", 0.2427, 0.1452, 0.25], ["C", "4d", 0.2578, 0.0015, 0.25], ["C", "4d", 0.3333, 0.0756, 0.25], ["C", "4d", 0.3578, 0.9257, 0.25], ["H", "4d", 0.4645, 0.0798, 0.25], ["N", "4d", 0, 0.0685, 0.25], ["Cl", "4d", 0.0287, 0.4164, 0.25], ["Cl", "4d", 0.0477, 0.7214, 0.25], ["Cl", "4d", 0.3384, 0.2358, 0.25], ["Cl", "4d", 0.4283, 0.4447, 0.25], ["Cl", "8e", 0.3139, 0.6326, 0.5428]], "relaxed_in": "r²SCAN+rVV10", "starting_structure": "a measured one from the Crystallography Open Database"}, "ground_state": {"method": "r²SCAN+rVV10", "program": "dft", "energy_above_hull_meV_per_atom": 133, "magnetic_order": "none"}, "notes_on_the_results": {"notes": ["Without the coupling, neither edge is a threefold level that lies clear of the other bands, so no split-off energy is given.", "The remaining notes are on the crystal's structure and ground state.", "Its volume ends 6% smaller than in the measured structure from which it began. The calculation leaves out thermal and zero-point expansion."]}, "run_times": {"this_property": ["r²SCAN single point (56 atoms, 12 k-points): 20 s on 4 vCPUs (Intel Xeon).", "r²SCAN single point (56 atoms, 48 k-points): 22 s on 16 vCPUs (Intel Xeon).", "r²SCAN single point with band energies, 3 runs (56 atoms, 12 k-points): from 20 s (bands at 7 k-points) to 35 s (bands at 13 k-points) on 16 vCPUs, summing to 85 s.", "r²SCAN+SOC single point with band energies (56 atoms, 12 k-points, with a search for the band edges over many further k-points): 58 s on 16 vCPUs (Intel Xeon).", "Together these used 45 vCPU-minutes."]}}